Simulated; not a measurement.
{"formula": "PdHfF6", "space_group": "Fm-3m", "property": "refractive index and optical absorption", "method": {"name": "r²SCAN by independent particles, moved to HSE06's gap, without excitons, local fields, phonons or spin–orbit coupling", "program": "dft", "known_error": "We have no test on magnets, and in our tests on 54 other crystals with direct gaps over 1.2 eV, it missed the refractive index measured below the gap by 3% on average."}, "notes": ["In a magnet one shift for all transitions is crude, and those within an ion's own shell, which colour many such crystals, are missing.", "The onsets share the error of HSE06's gap. In our one test on a magnet of a 4d or 5d metal HSE06's gap was about 2 eV wider than the measured one, and in 44 magnetic insulators of 3d metals it missed by 0.7 eV on average.", "The remaining notes are on the crystal's structure and ground state.", "With spin–orbit coupling a gap in r²SCAN is usually too narrow, so it needn't be nearer the real one than the gap without.", "r²SCAN can choose the wrong magnetic order, or give one to a crystal that really has none."], "caution": "The crystal's structure or ground state is in some doubt; see the notes after the results.", "structure": {"cell": {"a": 8.324}, "sites": [["Pd", "4a", 0, 0, 0], ["Hf", "4b", 0.5, 0.5, 0.5], ["F", "24e", 0.26, 0, 0]], "relaxed_in": "r²SCAN", "starting_structure": "a calculated one from the Open Quantum Materials Database"}, "values": {"refractive_index_at_long_wavelengths": 1.48, "electronic_permittivity": 2.2, "refractive_index_at_589_nm": 1.5, "abbe_number": 38, "onset_of_direct_absorption_at_1_per_μm_eV": 4.64, "onset_above_band_gap_eV": 0.0, "onset_of_direct_absorption_at_10_per_μm_eV": 4.64, "direct_absorption_at_589_nm_per_μm": 0, "efficiency_of_an_ideal_solar_cell_0.5_μm_thick_by_direct_absorption_percent": 0.0}, "ground_state": {"method": "r²SCAN", "program": "dft", "energy_above_hull_meV_per_atom": 44, "magnetic_order": "antiferromagnetic"}, "notes_on_the_results": {"notes": ["Every transition is moved up by 1.86 eV, which makes the least direct gap 4.64 eV, as in HSE06. That is also its band gap.", "The transition across r²SCAN's least direct gap is weak: its Kane energy 2|p|²/m is 0.08 eV, as a mean over polarisations. That is summed over the 3 transitions within about 0.03 eV of the lowest. No transition at that point up to 3.0 eV higher has a mean Kane energy of 1 eV. But absorption is strong just above that gap, so the transition across the least direct gap doesn't describe the edge.", "Up to 12 eV, the mean ε₂, smoothed, has peaks of 0.73 at 7.3 eV, 2.7 at 8.3 eV, 1.1 at 9.3 eV and 4.8 at 11.2 eV.", "The remaining notes are on the crystal's structure and ground state.", "Another structure of this formula, one built by analogy in space group R-3, lies 8 meV per atom below the crystal.", "Without a U, the gap in r²SCAN of a compound with moments on an open d shell can be several times too narrow."]}, "run_times": {"this_property": ["HSE06 single point with band energies (16 atoms, 36 k-points, bands at 5 k-points, spin-polarised): 47 s on 16 vCPUs (AMD EPYC).", "r²SCAN single point with independent-particle optics, 2 runs (16 atoms, 256 k-points, spin-polarised): 33 s (1 k-point for the optics, 48 empty bands) and 5.8 min (78 empty bands) on 16 vCPUs (AMD EPYC).", "Together these used 1.9 vCPU-hours."]}}